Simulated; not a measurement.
{"formula": "Sc2VO4(AsO4)", "space_group": "I-4m2", "property": "vacancy", "of": {"defect": "As vacancy", "charge": 0}, "method": {"name": "r²SCAN supercell, relaxed in a fixed cell", "program": "dft", "known_error": "In 25 pure metals the vacancy's energy was 0.3 eV from the measured one on average and up to 1.1 eV off, and five vacancies other than O's in compounds with a gap were 0.2 to 1.1 eV too low; no alloy or metallic compound was checked, and of magnetic compounds only two oxides, whose O vacancies were 0.3 and 0.9 eV too high."}, "notes": ["It is in a supercell of 96 atoms that repeats every 11.3 Å.", "In the compound the chemical potential of As is at most its element's, and wherever it is lower, the vacancy costs less by as much.", "Only the neutral defect was calculated, though in a crystal with a gap a charged one may cost less.", "The remaining notes are on the crystal's structure and ground state.", "In our tests on thirteen oxides of pentavalent V, the gap in r²SCAN was from 13% narrower than the measured one to 30% wider, and more often wider."], "caution": "Some of these results are doubtful; see the notes after them.", "structure": {"cell": {"a": 6.753, "c": 6.119}, "sites": [["Sc", "2a", 0, 0, 0], ["Sc", "2c", 0, 0.5, 0.25], ["V", "2b", 0, 0, 0.5], ["As", "2d", 0, 0.5, 0.75], ["O", "8i", 0.1915, 0, 0.6806], ["O", "8i", 0.3123, 0, 0.0687]], "relaxed_in": "r²SCAN", "starting_structure": "a calculated one, made by putting other elements into a structure from the Materials Project or the Crystallography Open Database and relaxing it with the learned potential PET-OMat"}, "values": {"formation_energy_with_its_atom_put_in_its_element_eV": 8.77, "the_same_with_no_atom_moved_eV": 12.8, "element_as": "black As (space group Cmce, not its usual form)", "change_of_net_moment_muB": 1.0}, "ground_state": {"method": "r²SCAN", "program": "dft", "energy_above_hull_meV_per_atom": 1, "magnetic_order": "none"}, "notes_on_the_results": {"notes": ["Those differ slightly, which adds to the error of any difference between the runs, and can by itself fail a check.", "Relaxing moves the nearest atoms: 4 O by between 0.72 Å inwards and 0.14 Å outwards. That counts only the distance from the site, and the whole move is up to 1.61 Å. The distances that shorten by 0.4 Å or more, to under 3.6 Å, are 1 O–Sc from 2.33 to 1.91 Å, 1 Sc–Sc from 3.71 to 3.25 Å, 1 O–O from 2.54 to 1.32 Å, 1 O–O from 2.85 to 1.37 Å, 1 O–V from 3.63 to 2.80 Å, 1 O–Sc from 4.47 to 3.12 Å and 4 more, which may include new bonds.", "The crystal's gap in r²SCAN is 3.55 eV, and the vacancy leaves 1.0 electrons in it, about 0.3 eV above the valence band, and 4.0 electrons in it, about 0.8 eV above the valence band, and 1.0 empty states in it, about 2.2 eV above the valence band. Further filled levels lie up to about 0.1 eV above the valence band.", "A learned potential (PET-OMat) gave DFT its first guess. It also pushed the atoms around this vacancy to look for other minima, and the lowest that it reached in that way led DFT to the form that counts. Such a search can miss a still lower one. Five further starting structures for DFT had a new bond or two between the vacancy's anions, or one anion moved into the empty site. Those gave no clearly lower form. Also relaxed: the same site from a starting structure with bonded anions, 1.13 eV higher (its largest move is O's 0.58 Å, its shortest new contact is O–O at 1.38 Å and its highest filled level lies about 2.7 eV above the valence band); the same site from a starting structure with bonded anions, 1.14 eV higher (its largest move is O's 1.30 Å, its shortest new contact is O–O at 1.22 Å and its highest filled level lies about 1.3 eV above the valence band); the same site from a starting structure with bonded anions, 1.24 eV higher (its largest move is O's 0.73 Å, its shortest new contact is O–O at 1.21 Å and its highest filled level lies about 1.3 eV above the valence band); the same site from a starting structure with bonded anions, 1.79 eV higher; the same site from the undistorted crystal, 3.72 eV higher."]}, "run_times": {"this_property": ["The learned potential PET-OMat, relaxations of a supercell with a vacancy (95 atoms, 1 defect position): 3.2 min on 16 vCPUs (AMD EPYC).", "r²SCAN relaxation in a fixed cell, 15 runs (4 k-points): from 19 s (95 atoms, spin-polarised, 3 steps) to 65 s (95 atoms, spin-polarised, 7 steps) on 16 vCPUs (AMD EPYC), summing to 10 min.", "r²SCAN single point, 16 runs (95 atoms, spin-polarised): from 19 s (4 k-points) to 2.8 min (3×3×3 k-mesh) on 16 vCPUs (AMD EPYC), summing to 10 min.", "r²SCAN single point, 2 runs (12 atoms): 4 s (32 k-points) and 12 s (6×6×6 k-mesh) on 4 vCPUs (AMD EPYC).", "r²SCAN single point, 2 runs (95 atoms, 4 k-points, spin-polarised): 88 s to 2.4 min each on 16 vCPUs (AMD EPYC).", "Together these used 7.4 vCPU-hours.", "Its runs, timed or not, include those on the perfect crystal, but not any shared ones behind its element's energy."]}}